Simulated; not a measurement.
{"formula": "W5Mo3", "space_group": "P4/mmm", "property": "electric field gradients and quadrupole couplings", "method": {"name": "r²SCAN", "program": "dft", "known_error": "In our tests on 74 crystals, 83 quadrupole couplings of various elements lay typically 10% from the measured ones, and within 25% four times in five, though small ones can be far off."}, "notes": ["Spin–orbit coupling is left out, which can move the gradients at and beside W. In our tests it moved some heavy elements' by next to nothing, and Bi's in Bi₂Se₃ by over half."], "caution": "Some of these results are doubtful; see the notes after them.", "structure": {"cell": {"a": 3.161, "c": 12.655}, "sites": [["W", "1a", 0, 0, 0], ["W", "2g", 0, 0, 0.2499], ["W", "2h", 0.5, 0.5, 0.3751], ["Mo", "1b", 0, 0, 0.5], ["Mo", "2h", 0.5, 0.5, 0.1247]], "relaxed_in": "r²SCAN", "starting_structure": "a calculated one from the Alexandria database"}, "values": {"sites": null}, "ground_state": {"method": "r²SCAN", "program": "dft", "energy_above_hull_meV_per_atom": 4, "magnetic_order": "none"}, "notes_on_the_results": {"notes": ["The gradients are for atoms at rest. Vzz is the tensor's principal value of largest size, in 10²¹ V/m², and η its asymmetry. C_Q is the size of eQVzz/h, for ⁹⁵Mo, which has spin 5/2 and Q = −22 mb (Stone, IAEA, INDC(NDS)-0833, 2021). A site's number counts its element's sites in the structure's order. None is given as a value, since a gradient at Mo didn't settle.", "At Mo1, Vzz = +1.06 along c and η = 0, so ⁹⁵Mo has C_Q = 0.562 MHz and its highest NQR line at 0.169 MHz. A coarser mesh of k-points changes it by 13%.", "The gradient at Mo2 didn't settle, since its Vzz of about +0.41 changes by 0.13 on a coarser mesh of k-points.", "By Löwdin's projections, Mo1's d orbitals hold 5.31 electrons, and dxy + dx²−y² − (dxz + dyz)/2 − dz² is +0.02, with z along the axis of Vzz. These counts move charge from anions to cations, so they compare only between sites with like neighbours, and to about 0.03 electron. A positive imbalance makes Vzz more positive, but uneven p orbitals, which aren't counted, often outweigh it.", "Vzz at other sites: W1 −0.39, W2 −0.85, W3 −0.86. Vzz at W is unsure, since it changes much with the k-points.", "At another element's site that isn't called unsure, a coarser mesh of k-points may change the gradient by up to a quarter, or by 0.04 × 10²¹ V/m² where it is small."]}, "run_times": {"this_property": ["r²SCAN single point with electric field gradients (8 atoms, 3,240 k-points): 12 s on 16 vCPUs (AMD EPYC).", "r²SCAN single point with electric field gradients (8 atoms, 1,452 k-points): 22 s on 4 vCPUs (AMD EPYC).", "r²SCAN single point (8 atoms, 676 k-points): 15 s on 4 vCPUs (AMD EPYC).", "Together these used 5.7 vCPU-minutes."]}}